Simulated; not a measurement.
{"formula": "C16H10BrN4O3Re", "space_group": "P-1", "property": "orbital make-up of the electronic states", "method": {"name": "r²SCAN+rVV10, with Löwdin's projections of the states", "program": "our DFT code", "known_error": "In our tests on 61 crystals, our DFT code and VASP agreed within 0.05 eV on a centre and 1 point on a share nine times in ten, but another choice of orbitals often changes a share by 10 to 60% of itself, and typically moves a centre by 0.1 eV, or by 0.3 for an early metal's d and 0.7 for a metal's p."}, "notes": ["Our DFT code projects the states on free atoms' orbitals, made orthogonal by Löwdin's method, and our own script averages over energy, so counts and shares are approximate.", "A shell's centre is the mean energy of the middle 80% of its filled states, over all its element's atoms, and its marks are the means around their 10% and 90% points. Its count includes its share of the bonds, so a formally empty shell has one too.", "Energies are from the valence-band top, and states are counted down to −12 eV. A shell may have gaps between its marks, so its centre is a mean and needn't be a level. Weight in a distant band can pull a mark far out, and the centre too.", "The shares of the highest filled and the lowest empty state are means over any states that are degenerate with them. Those within 0.3 eV can differ, since a flatter band nearby can outweigh that state.", "The rest of the states lies in shells that aren't named, such as most elements' outer s, or in no orbital, as between the atoms. Most metals' empty p shells aren't projected on, so their neighbours' counts and shares take in part of that weight.", "These states are calculated without spin–orbit coupling, which would split Br 4p and Re 5d.", "The remaining notes are on the crystal's structure and ground state.", "In a crystal of molecules, the gap in r²SCAN+rVV10 was typically 35 to 45% narrower than by G₀W₀ in our tests.", "With spin–orbit coupling a gap in r²SCAN+rVV10 is usually too narrow, so it needn't be nearer the real one than the gap without."], "caution": "Some of these results are doubtful; see the notes after them.", "structure": {"cell": {"a": 6.647, "b": 10.792, "c": 12.223, "alpha": 68.39, "beta": 88.28, "gamma": 81.9}, "sites": [["Re", "2i", 0.0743, 0.2884, 0.2738], ["C", "2i", 0.0659, 0.6414, 0.8762], ["C", "2i", 0.077, 0.4672, 0.3126], ["C", "2i", 0.1018, 0.1108, 0.2672], ["C", "2i", 0.1059, 0.1998, 0.8998], ["C", "2i", 0.1038, 0.664, 0.3352], ["C", "2i", 0.1309, 0.3277, 0.8215], ["C", "2i", 0.2152, 0.5665, 0.4236], ["C", "2i", 0.2583, 0.1274, 0.9833], ["C", "2i", 0.2758, 0.0947, 0.5233], ["C", "2i", 0.2665, 0.3179, 0.485], ["C", "2i", 0.3049, 0.3842, 0.8253], ["C", "2i", 0.3182, 0.3286, 0.1914], ["C", "2i", 0.3715, 0.0665, 0.6305], ["C", "2i", 0.4123, 0.1751, 0.6571], ["C", "2i", 0.4326, 0.183, 0.9884], ["C", "2i", 0.4551, 0.3116, 0.91], ["O", "2i", 0.1222, 0.0031, 0.265], ["O", "2i", 0.1428, 0.6027, 0.9682], ["O", "2i", 0.4635, 0.3591, 0.1403], ["N", "2i", 0.0185, 0.6017, 0.2691], ["N", "2i", 0.1969, 0.4476, 0.4087], ["N", "2i", 0.2239, 0.2214, 0.4481], ["N", "2i", 0.3574, 0.302, 0.5844], ["H", "2i", 0.0322, 0.8416, 0.1038], ["H", "2i", 0.0725, 0.7708, 0.315], ["H", "2i", 0.2397, 0.0282, 0.0456], ["H", "2i", 0.2396, 0.0147, 0.497], ["H", "2i", 0.3, 0.5706, 0.4955], ["H", "2i", 0.3226, 0.4832, 0.7619], ["H", "2i", 0.4118, 0.963, 0.6894], ["H", "2i", 0.4116, 0.6437, 0.0843], ["H", "2i", 0.4888, 0.1619, 0.7387], ["H", "2i", 0.45, 0.8729, 0.9452], ["Br", "2i", 0.2594, 0.7522, 0.6017]], "relaxed_in": "r²SCAN+rVV10", "starting_structure": "a measured one from the Crystallography Open Database"}, "values": {"filled_shells": {"Re 5d": {"electrons_per_atom": 5.8, "centre_eV": -2.24, "lower_mark_eV": -7.1, "upper_mark_eV": -0.1}, "C 2p": {"electrons_per_atom": 2.6, "centre_eV": -5.38, "lower_mark_eV": -9.5, "upper_mark_eV": -1.5}, "O 2p": {"electrons_per_atom": 4.4, "centre_eV": -5.78, "lower_mark_eV": -8.5, "upper_mark_eV": -2.4}, "N 2p": {"electrons_per_atom": 3.2, "centre_eV": -5.76, "lower_mark_eV": -10.3, "upper_mark_eV": -2.0}, "H 1s": {"electrons_per_atom": 0.7, "centre_eV": -6.52, "lower_mark_eV": -10.1, "upper_mark_eV": -3.7}, "Br 4p": {"electrons_per_atom": 5.6, "centre_eV": -1.41, "lower_mark_eV": -2.5, "upper_mark_eV": -0.1}}, "shares_within_0.3_eV_of_the_valence_band_top_percent": {"Re 5d": 41, "Br 4p": 26, "O 2p": 15, "C 2p": 14, "N 2p": 2, "the rest": 2}, "shares_within_0.3_eV_of_the_conduction_band_bottom_percent": {"C 2p": 66, "N 2p": 24, "O 2p": 2, "Br 4p": 2, "Re 5d": 1, "the rest": 4}, "shares_of_the_highest_filled_state_percent": {"Re 5d": 43, "Br 4p": 23, "O 2p": 17, "C 2p": 13, "N 2p": 2, "the rest": 2}, "shares_of_the_lowest_empty_state_percent": {"C 2p": 63, "N 2p": 29, "O 2p": 2, "Br 4p": 1, "Re 5d": 1, "the rest": 4}}, "ground_state": {"method": "r²SCAN+rVV10", "program": "our DFT code", "energy_above_hull_meV_per_atom": 251, "magnetic_order": "none"}, "notes_on_the_results": {"notes": ["What a shell has below the lowest energy that is counted, as in the 2s bands of N, O and F, is left out, so its count can be short. That limit may run through a band here, so the marks and centres of N 2p and H 1s may depend on it.", "The remaining notes are on the crystal's structure and ground state.", "The ground state's band edges weren't searched for again with spin–orbit coupling, so its gap with that may be too wide."]}, "run_times": {"this_property": ["Our DFT code, r²SCAN+rVV10 single point with density of states (70 atoms, 36 k-points, 270-point k-mesh for the density of states): 6.2 min on 16 vCPUs (Intel Xeon)."]}}